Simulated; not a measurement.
{"formula": "ScTiFe4", "space_group": "F-43m", "property": "surface energy and work function", "of": {"face": "(1 1 1)", "terminations": ["3 Fe, with Ti at 1.50 Å beneath it as cut", "Sc, with Fe at 0.50 Å beneath it as cut"]}, "method": {"name": "r²SCAN on a slab", "program": "dft", "known_error": "In our r²SCAN tests on four faces of Fe and Ni, work functions were 0.25 to 1.0 eV too low, and Fe's mean surface energy matched measurement; other magnets' are untested."}, "notes": ["The slab was started in the crystal's magnetic order, and no other was tried at the face.", "The surface stress is rough: in our test on one face of a metal, it went from 0.8 to 1.9 N/m with the mesh and the thickness.", "The moments are sizes, for each element's outermost atoms, however deep those lie. Each is within a sphere whose radius is about 0.4 of its atom's shortest bond, so a change in that bond at the face changes the value by that alone.", "The cut breaks 28.7 Sc–Fe (2.88 Å), 14.4 Fe–Fe (2.45 Å), 14.4 Ti–Fe (2.88 Å) and 4.8 Sc–Ti (3.01 Å) bonds per nm², for the two new faces together.", "The slab's two sides differ, so its energy and stress are their means, and any pair of numbers is in the order of the terminations.", "The slab is bare and stoichiometric. A learned potential (PET-OMat) chose its cut and starting positions, from which r²SCAN relaxed it, with its middle held. A reconstruction may have been missed, and no other thickness was tried.", "The remaining notes are on the crystal's structure and ground state.", "r²SCAN can give a metal moments that are too large, or that the real one lacks, and can choose the wrong order."], "values": {"mean_surface_energy_J_per_m2": 2.33, "work_function_eV": [4.36, 3.42], "mean_tensile_surface_stress_averaged_over_directions_N_per_m": 1.3, "outer_atoms_move_out_from_slab_middle_A": [{"Fe": -0.06}, {"Sc": 0.03}], "moment_within_spheres_of_topmost_atoms_μB": [{"Fe": 2.84, "Ti": 1.36, "Sc": 0.55}, {"Fe": 2.9, "Ti": 1.38, "Sc": 0.42}], "their_moment_within_spheres_in_the_crystal_μB": [{"Fe": 2.55, "Ti": 1.4, "Sc": 0.58}, {"Fe": 2.55, "Ti": 1.4, "Sc": 0.58}]}, "structure": {"cell": {"a": 6.947}, "sites": [["Sc", "4a", 0, 0, 0], ["Ti", "4c", 0.25, 0.25, 0.25], ["Fe", "16e", 0.6251, 0.6251, 0.6251]], "relaxed_in": "r²SCAN", "starting_structure": "a calculated one from the Alexandria database", "slab": {"atoms": 18, "thickness_A": 12.0, "surface_cell": {"a": 4.91, "b": 4.91, "gamma": 120.0}}}, "ground_state": {"method": "r²SCAN", "program": "dft", "energy_above_hull_meV_per_atom": 0, "magnetic_order": "ferrimagnetic"}, "notes_on_the_results": {"notes": ["Another cut of this face gives 2.53 J/m², as the mean of its two sides."]}, "run_times": {"this_property": ["The learned potential PET-OMat, first guess at the structure, which DFT may not use (6 atoms): 12 s on 4 vCPUs (AMD EPYC).", "The learned potential PET-OMat, screening and relaxations of candidate slabs, 4 runs (at most 96 atoms): from 31 s (1 face) to 1.9 min (7 faces) on 16 vCPUs, summing to 3.7 min.", "r²SCAN relaxation in a fixed cell, 8 runs (spin-polarised, cell with vacuum): from 32 s (18 atoms, 64 k-points, 5 steps) to 8.7 min (60 atoms, 24 k-points, 5 steps) on 16 vCPUs, summing to 30 min.", "r²SCAN single point, 13 runs (spin-polarised): from 19 s (18 atoms, 121 k-points, cell with vacuum) to 7.5 min (36 atoms, 64 k-points, cell with vacuum) on 16 vCPUs, summing to 44 min.", "r²SCAN single point, 2 runs (6 atoms, spin-polarised): 3.3 min (2,057 k-points) and 3.5 min (2,299 k-points) on 4 vCPUs (Intel Xeon).", "Together these used 21 vCPU-hours.", "These runs were for 8 cuts of its faces together."]}}